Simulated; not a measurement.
{"formula": "Nd4Si3S12", "space_group": "R3c", "property": "effective masses", "method": {"name": "r²SCAN without spin–orbit coupling or phonons, as the bare bands' conductivity masses, averaged over each edge's carriers at 300 K", "program": "Our DFT code and BoltzTraP2 26.3.1", "known_error": "We have no test with 4f electrons in the core, and in our tests against HSE06 with spin–orbit coupling, r²SCAN's mean masses were 8% off for the electrons of 12 semiconductors and 13% off for the holes of nine, which were mostly too light."}, "notes": ["A carrier's mass is the harmonic mean over directions.", "The distance to the next band is the least at one k-point, among the states within 0.1 eV of the edge.", "Real 4f levels, which are left out, can lie within the gap, and then take the place of a band edge.", "The remaining notes are on the crystal's structure and ground state.", "A real form can lie above another if it is made at high pressure or temperature. DFT can also misrank two forms, as r²SCAN puts rutile above anatase, and hcp Co above bcc.", "Nd is calculated as trivalent, with its 4f electrons held in the core, so their moment and levels are left out. Its PAW file is pslibrary's, regenerated with an added f projector that was set by agreement with VASP.", "The gap in r²SCAN is usually too narrow, but the 4f levels that are left out, above all Pr's and Tb's, can really lie inside a wide gap, and make the real one narrower still."], "values": {"electron_mass_mₑ": 1.8, "electron_masses_by_direction_mₑ": {"in the ab plane": 12, "along c": 0.67}, "electron_density_of_states_mass_mₑ": 2.7, "effective_density_of_conduction_states_at_300_K_per_cm3": 1.1e+20, "conduction_bottom_at": "Γ", "distance_to_the_next_conduction_band_eV": 0.36, "hole_mass_mₑ": 2.7, "hole_masses_by_direction_mₑ": {"in the ab plane": 2.8, "along c": 2.4}, "hole_density_of_states_mass_mₑ": 3.2, "effective_density_of_valence_states_at_300_K_per_cm3": 1.5e+20, "valence_top_at": "Γ", "distance_to_the_next_valence_band_eV": 0.01}, "structure": {"cell": {"a": 19.219, "c": 7.961}, "sites": [["Nd", "6a", 0, 0, 0], ["Nd", "18b", 0.0039, 0.2325, 0.2097], ["Si", "18b", 0.1476, 0.4674, 0.325], ["S", "18b", 0.0657, 0.3991, 0.5182], ["S", "18b", 0.0838, 0.2018, 0.5083], ["S", "18b", 0.1254, 0.0609, 0.7496], ["S", "18b", 0.1531, 0.3809, 0.1698]], "relaxed_in": "r²SCAN", "starting_structure": "a calculated one from the Materials Project"}, "ground_state": {"method": "r²SCAN", "program": "our DFT code", "energy_above_hull_meV_per_atom": 15, "magnetic_order_without_4f_moments": "none"}, "notes_on_the_results": {"notes": ["The remaining notes are on the crystal's structure and ground state.", "The crystal lies 15 meV per atom above another structure of this formula, one built by analogy with a form of Gd₄Si₃S₁₂, in space group P2_1/c."]}, "run_times": {"this_property": ["Our DFT code, r²SCAN single point with band energies, 6 runs (38 atoms, 3×3×3 k-mesh): from 15 s (bands at 1 k-point) to 3.9 min (bands at 320 k-points) on 16 vCPUs (AMD EPYC), summing to 12 min.", "BoltzTraP2, band interpolation and Boltzmann transport (38 atoms, 10 bands, 218 irreducible k-points): 3 s on 4 vCPUs (Intel Xeon).", "Together these used 3.1 vCPU-hours."]}}